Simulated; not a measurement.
{"formula": "Rh2NbIn", "space_group": "P4/mmm", "property": "plasma frequency and Fermi velocity", "method": {"name": "r²SCAN", "program": "The DFT code and BoltzTraP2 26.3.1", "known_error": "In our tests on 28 metals, its plasma frequencies missed the measured ones by 13% in the median and were mostly too high, most of all in the magnets Fe and FeSn, at 1.7 and 2.6 times the measured."}, "notes": ["BoltzTraP2 interpolated the bands from 288 irreducible k-points. The sums over the Fermi surface are at 300 K, without spin–orbit coupling. The plasma frequency is Drude's, unscreened. All electrons are taken to have one mean free path λ, which isn't calculated. Correlations that make electrons heavier are left out."], "caution": "The crystal's structure or ground state is in some doubt; see the notes after the results.", "values": {"plasma_frequency_eV": 5.61, "rms_fermi_velocity_1e5_m_per_s": 5.79, "resistivity_times_mean_free_path_1e-16_ohm_m2": 9.65, "lowest_plasma_frequency_eV": 5.33, "highest_plasma_frequency_eV": 6.15, "resistivity_times_mean_free_path_along_best_axis_1e-16_ohm_m2": 9.5, "resistivity_times_mean_free_path_along_worst_axis_1e-16_ohm_m2": 9.73}, "structure": {"cell": {"a": 2.955, "c": 7.371}, "sites": [["Rh", "2g", 0, 0, 0.2447], ["Nb", "1c", 0.5, 0.5, 0], ["In", "1d", 0.5, 0.5, 0.5]], "relaxed_in": "r²SCAN", "starting_structure": "a calculated one from the Alexandria database"}, "ground_state": {"method": "r²SCAN", "program": "dft", "energy_above_hull_meV_per_atom": 28, "magnetic_order": "none"}, "notes_on_the_results": {"notes": ["The plasma frequency is 5.33 eV in the ab plane and 6.15 along c, with a root mean square of 5.61. On their own k-mesh, these sums have 0.58 states per eV and atom at the Fermi level.", "The resistivity times λ is 9.73 × 10⁻¹⁶ Ω m² in the ab plane and 9.50 along c, with a harmonic mean of 9.65.", "The remaining notes are on the crystal's structure and ground state.", "The crystal lies 28 meV per atom above another structure of this formula, one from OQMD in space group I4/mmm."]}, "run_times": {"this_property": ["r²SCAN single point with band energies, 3 runs (4 atoms, 726 k-points): from 10 s (bands at 126 k-points) to 13 s (bands at 320 k-points) on 4 vCPUs (Intel Xeon), summing to 33 s.", "BoltzTraP2, band interpolation and Boltzmann transport, 2 runs (4 atoms, 7 bands): 10 s (126 irreducible k-points) and 11 s (288 irreducible k-points) on 4 vCPUs (AMD EPYC).", "Together these used 3.6 vCPU-minutes."]}}